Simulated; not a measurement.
{"material": "amorphous Hf₇₈Al₂₂ oxide", "family": "amorphous high-κ oxides", "design": {"base": "Hf", "second": "Al", "second_percent": 22, "third": null, "third_percent": 0, "fourth": null, "fourth_percent": 0, "nitrogen": 0}, "nominal_atomic_percent": {"Al": 7.61, "Hf": 26.99, "O": 65.4}, "method": "One cell of this glass, which learned potentials quenched from the melt and DFT then relaxed. One cell's values scatter about the glass's. Springs kept the hot anions from pairing. So fast a quench leaves more disorder than a real glass has, and the composition may really crystallise or unmix. VASP then calculated the cells in r²SCAN+rVV10 at one k-point, without spin. A cell counts as relaxed if no force is over 0.15 eV/Å. A learned potential proposes how the ions follow a strain or a field, and directions in which it slides are pinned. That can leave one cell's modulus a fifth too high. The moduli are Voigt's averages, an upper bound. Neighbours are counted within 1.32 times the cation's usual distance to its three nearest anions, and their means are over the cations. The mean bond length averages each kind of bond's median. The formation energy is from the elements' crystals and molecules, whose runs had their own cutoff and k-meshes, with no correction. The electrons' responses are plain r²SCAN's. The spectrum is of independent electrons on a finer mesh, with the empty bands raised by HSE06's shift. Tauc's line is fitted where α is 30,000 to 200,000 per cm, and no gap is given where it ends well below the cells' lowest transitions. The index is at 633 nm, from ε∞ in a finite field, with that spectrum's dispersion.", "check_against_measurements": {"summary": "Against measurements on dense films and bulk glasses of oxides and oxynitrides, this method's mean error, and its root-mean-square error in a change, were: density 1% low and 5% (45 cases); Young's modulus 18% low and 21% (29 cases); index 1% high and 3% (34 cases); dielectric constant κ 3% low and 37% (76 cases); Tauc gap 13% low and 23% (31 cases, and 1 with no value). Over amorphous materials of all sorts, they were 1% high and 2% for 50 bond lengths, and 1% high and 13% for 53 coordination numbers. No formation energy or thermal conductivity was compared.", "properties": {"density": {"bar": "met", "least_change_taken_as_resolved": "12%"}, "Young's modulus": {"bar": "missed, with an error in a change of 21% (23% among films), against a bar of 11% and 64% for predicting no change", "least_change_taken_as_resolved": "26%"}, "refractive index": {"bar": "missed, with an error in a change of 4.1% among films, against a bar of 3.5% and 19% for predicting no change", "least_change_taken_as_resolved": "7%"}, "dielectric constant κ": {"bar": "missed, with an error in a change of 37% (45% among films), against a bar of 15% and 90% for predicting no change", "least_change_taken_as_resolved": "57%"}, "Tauc gap": {"bar": "missed, with an error in a change of 23%, against a bar of 9% and 39% for predicting no change", "least_change_taken_as_resolved": "26%"}, "mean bond length": {"bar": "missed, with an error in a change of 2.7% among films, against a bar of 2% and 22% for predicting no change", "least_change_taken_as_resolved": "4%"}, "mean coordination number": {"bar": "missed, with an error in a change of 13% (15% among films), against a bar of 10% and 69% for predicting no change", "least_change_taken_as_resolved": "17%"}}}, "atoms_in_the_cell": {"Al": 8, "Hf": 28, "O": 68}, "density_g_per_cm3": 8.55, "youngs_modulus_gpa": 181.555, "mean_coordination": 6.306, "mean_bond_length_angstrom": 2.069, "formation_energy_ev_per_atom": -3.66, "bulk_modulus_gpa": 178.708, "shear_modulus_gpa": 68.219, "failures": [], "structure_from_the_learned_potential": {"cubic_cell_side_angstrom": 10.722, "positions_angstrom": {"Al": [[5.826, 3.731, 3.385], [5.76, 1.623, 5.76], [3.401, 7.793, 4.442], [7.855, 2.464, 8.292], [5.385, 0.47, 0.876], [10.394, 1.33, 9.083], [6.533, 6.595, 3.9], [9.943, 5.195, 7.873]], "Hf": [[10.699, 2.329, 5.577], [0.621, 2.167, 1.187], [2.491, 0.469, 9.696], [0.686, 10.071, 4.04], [8.146, 0.785, 3.395], [0.232, 8.874, 0.24], [5.187, 6.601, 1.348], [9.187, 7.822, 2.976], [7.755, 2.497, 0.747], [3.029, 1.67, 3.296], [1.393, 8.415, 7.543], [9.118, 4.114, 3.172], [4.827, 8.698, 9.416], [3.468, 9.222, 1.827], [9.867, 5.662, 0.307], [1.434, 5.215, 2.505], [1.858, 3.363, 8.23], [8.488, 9.781, 8.59], [7.523, 4.191, 6.083], [4.004, 3.44, 0.672], [3.189, 0.201, 6.371], [9.128, 7.756, 6.181], [1.513, 5.532, 5.726], [5.955, 9.238, 5.845], [2.335, 6.146, 10.153], [7.455, 8.979, 0.814], [4.464, 6.311, 6.999], [6.833, 5.345, 9.487]], "O": [[10.057, 8.816, 7.691], [4.094, 1.51, 5.057], [10.298, 8.297, 4.653], [1.26, 0.718, 2.544], [1.664, 1.336, 4.954], [7.206, 0.525, 1.253], [7.291, 3.333, 9.675], [2.343, 6.214, 3.986], [3.637, 6.833, 8.73], [1.123, 7.753, 9.459], [9.54, 2.169, 2.397], [5.527, 5.393, 2.967], [10.035, 5.948, 2.792], [5.583, 2.19, 0.419], [7.049, 7.287, 2.23], [8.798, 5.842, 9.297], [3.003, 9.607, 8.238], [6.735, 0.422, 4.754], [5.48, 4.874, 0.204], [5.362, 8.148, 7.509], [8.839, 3.02, 4.98], [8.875, 3.705, 7.649], [2.697, 7.305, 6.186], [3.013, 4.723, 6.81], [6.11, 5.225, 7.622], [0.955, 6.641, 0.936], [1.08, 2.237, 9.774], [6.76, 9.541, 9.538], [4.06, 9.361, 5.206], [5.267, 0.146, 6.847], [0.521, 10.491, 9.409], [0.396, 4.236, 4.307], [4.234, 0.313, 2.316], [5.237, 6.999, 5.18], [2.807, 1.788, 0.586], [8.357, 4.517, 1.157], [0.502, 4.102, 6.82], [3.036, 4.202, 9.645], [7.683, 7.824, 4.648], [3.157, 5.351, 1.269], [0.29, 6.651, 6.9], [7.227, 2.792, 2.786], [1.948, 3.231, 2.51], [0.173, 4.132, 1.181], [9.549, 1.91, 10.617], [9.169, 7.533, 0.819], [0.267, 1.761, 7.426], [9.792, 0.566, 4.617], [8.663, 5.891, 6.622], [2.017, 9.778, 0.536], [4.319, 7.686, 2.868], [7.733, 9.076, 6.873], [8.22, 9.624, 2.685], [2.924, 1.623, 7.941], [7.689, 5.187, 4.218], [4.412, 3.031, 2.662], [3.686, 7.708, 0.268], [9.131, 9.693, 10.497], [5.493, 9.256, 1.095], [6.747, 2.406, 7.016], [5.885, 3.398, 5.078], [8.723, 0.973, 8.384], [1.446, 9.801, 6.048], [10.68, 9.07, 2.279], [4.384, 10.609, 10.156], [2.316, 8.982, 3.486], [0.532, 5.07, 9.265], [6.304, 7.195, 10.311]]}}, "structure_relaxed_by_dft": {"cubic_cell_side_angstrom": 10.696, "positions_angstrom": {"Al": [[5.801, 3.722, 3.384], [5.739, 1.633, 5.755], [3.397, 7.765, 4.437], [7.846, 2.459, 8.276], [5.38, 0.466, 0.873], [10.377, 1.322, 9.063], [6.501, 6.587, 3.886], [9.922, 5.193, 7.846]], "Hf": [[10.668, 2.32, 5.553], [0.616, 2.165, 1.185], [2.494, 0.466, 9.677], [0.678, 10.026, 4.031], [8.131, 0.793, 3.389], [0.241, 8.848, 0.243], [5.181, 6.586, 1.341], [9.153, 7.796, 2.971], [7.727, 2.504, 0.743], [3.021, 1.662, 3.276], [1.384, 8.398, 7.532], [9.086, 4.112, 3.17], [4.814, 8.683, 9.38], [3.466, 9.194, 1.827], [9.852, 5.658, 0.301], [1.428, 5.197, 2.502], [1.846, 3.359, 8.206], [8.475, 9.762, 8.572], [7.497, 4.186, 6.081], [3.992, 3.434, 0.667], [3.171, 0.209, 6.352], [9.09, 7.744, 6.172], [1.508, 5.521, 5.715], [5.946, 9.24, 5.819], [2.341, 6.13, 10.132], [7.448, 8.961, 0.807], [4.455, 6.297, 6.979], [6.815, 5.336, 9.463]], "O": [[10.025, 8.779, 7.684], [4.09, 1.506, 5.031], [10.273, 8.261, 4.649], [1.25, 0.709, 2.547], [1.668, 1.329, 4.96], [7.193, 0.525, 1.246], [7.278, 3.335, 9.648], [2.348, 6.197, 3.977], [3.637, 6.818, 8.718], [1.119, 7.72, 9.44], [9.516, 2.179, 2.395], [5.523, 5.377, 2.947], [10.015, 5.93, 2.758], [5.575, 2.19, 0.424], [7.042, 7.281, 2.225], [8.78, 5.84, 9.264], [3.0, 9.576, 8.226], [6.717, 0.43, 4.748], [5.472, 4.86, 0.205], [5.342, 8.133, 7.478], [8.806, 3.0, 4.963], [8.864, 3.699, 7.635], [2.684, 7.285, 6.175], [2.999, 4.711, 6.811], [6.104, 5.215, 7.596], [0.958, 6.639, 0.938], [1.092, 2.213, 9.764], [6.749, 9.513, 9.517], [4.04, 9.33, 5.205], [5.242, 0.162, 6.832], [0.529, 10.452, 9.365], [0.386, 4.227, 4.289], [4.234, 0.307, 2.308], [5.205, 6.959, 5.161], [2.802, 1.781, 0.612], [8.345, 4.512, 1.153], [0.494, 4.095, 6.789], [3.024, 4.186, 9.632], [7.645, 7.816, 4.64], [3.153, 5.337, 1.271], [0.286, 6.629, 6.898], [7.199, 2.788, 2.779], [1.931, 3.219, 2.516], [0.197, 4.128, 1.145], [9.531, 1.91, 10.592], [9.14, 7.518, 0.81], [0.272, 1.772, 7.414], [9.772, 0.56, 4.606], [8.648, 5.871, 6.592], [2.017, 9.758, 0.531], [4.337, 7.672, 2.875], [7.703, 9.067, 6.864], [8.217, 9.612, 2.687], [2.917, 1.615, 7.928], [7.666, 5.186, 4.21], [4.392, 3.03, 2.659], [3.678, 7.693, 0.274], [9.122, 9.681, 10.48], [5.481, 9.229, 1.094], [6.74, 2.399, 7.003], [5.854, 3.405, 5.079], [8.714, 0.975, 8.368], [1.425, 9.774, 6.039], [10.653, 9.038, 2.277], [4.393, 10.599, 10.126], [2.311, 8.946, 3.482], [0.54, 5.048, 9.226], [6.291, 7.179, 10.28]]}}, "run_times": ["melt and quench on the learned potential PET-MAD-S 1.6 (with VASP's single points, to correct its pressure), 5 runs (101 to 104 atoms): 5,111 to 7,971 s each on 4 vCPUs (AMD EPYC).", "r²SCAN+rVV10 relaxation in VASP, 6 runs (101 to 104 atoms): 282 to 773 s each on 16 vCPUs (AMD EPYC).", "r²SCAN response to a field in VASP, 4 runs (101 to 104 atoms): 739 to 1,654 s each on 16 vCPUs (AMD EPYC, Intel Xeon).", "r²SCAN+rVV10 force constants in VASP, 4 runs (101 to 104 atoms): 482 to 807 s each on 16 vCPUs (AMD EPYC, Intel Xeon).", "r²SCAN+rVV10 elastic constants in VASP, 6 runs (101 to 104 atoms): 769 to 1,185 s each on 16 vCPUs (AMD EPYC, Intel Xeon).", "HSE06 levels in VASP, 4 runs (101 to 104 atoms): 216 to 377 s each on 16 vCPUs (AMD EPYC, Intel Xeon).", "r²SCAN optical spectrum in VASP, 4 runs (101 to 104 atoms): 528 to 768 s each on 16 vCPUs (AMD EPYC, Intel Xeon).", "melt and quench on the learned potential PET-MAD-S 1.6 (104 atoms): 3,238 s on 4 vCPUs (Intel Xeon)."]}